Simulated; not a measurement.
{"formula": "C13H19N5O3", "space_group": "P-1", "property": "spin–orbit splittings at the band edges", "method": {"name": "r²SCAN with spin–orbit coupling", "program": "dft", "known_error": "In our tests on 11 semiconductors with no atom heavier than tellurium, r²SCAN's split-off energies were typically 5% under the measured ones (in Carrier and Wei, arXiv:cond-mat/0403409), while its gaps are usually too narrow, and its spin splittings have had only one test against measurement (Sakano et al., arXiv:1205.3005)."}, "notes": ["The bands, and so the gap, were made self-consistent with spin–orbit coupling, with no atom moved.", "The crystal has an inversion, which with time reversal keeps every level twofold, so no band's spins are split.", "Coordinates of k are in the reciprocal axes of the conventional cell.", "The remaining notes are on the crystal's structure and ground state.", "In a crystal of molecules, the gap in r²SCAN+rVV10 was typically 35 to 45% narrower than by G₀W₀ in our tests."], "caution": "The crystal's structure or ground state is in some doubt; see the notes after the results.", "structure": {"cell": {"a": 7.042, "b": 10.034, "c": 10.767, "alpha": 87.5, "beta": 86.06, "gamma": 67.37}, "sites": [["C", "2i", -0.0263, 0.0883, 0.1384], ["C", "2i", 0.1106, 0.4643, 0.6467], ["C", "2i", 0.0347, 0.8576, 0.1791], ["C", "2i", 0.2656, 0.5116, 0.5756], ["C", "2i", 0.086, 0.4189, 0.307], ["C", "2i", 0.1753, 1.0119, 0.1068], ["C", "2i", 0.2628, 0.9805, 0.5464], ["C", "2i", 0.3268, -0.0281, 0.7764], ["C", "2i", 0.2676, 0.3273, 0.9616], ["C", "2i", 0.3101, 0.8967, 0.4261], ["C", "2i", 0.3795, 0.8909, 0.6546], ["C", "2i", 0.4216, 0.4919, 0.872], ["C", "2i", 0.4025, 0.7489, 0.1139], ["H", "2i", 0.1216, 0.798, 0.8683], ["H", "2i", 0.015, 0.7594, 0.2091], ["H", "2i", 0.1942, 0.5853, 0.499], ["H", "2i", 0.0972, 1.0197, 0.5705], ["H", "2i", 0.1234, 0.5492, 0.9524], ["H", "2i", 0.3198, 0.5715, 0.6376], ["H", "2i", 0.1591, 0.3499, 0.3857], ["H", "2i", 0.0518, 0.3495, 0.2437], ["H", "2i", 0.2983, 0.0773, 0.5331], ["H", "2i", 0.1914, 0.4628, 0.2592], ["H", "2i", 0.3516, 0.0727, 0.7678], ["H", "2i", 0.3959, 0.4186, 0.5399], ["H", "2i", 0.2369, 0.9678, 0.3488], ["H", "2i", 0.2938, 0.0458, 0.0663], ["H", "2i", 0.2535, 0.8091, 0.4333], ["H", "2i", 0.4182, 0.9056, 0.8508], ["H", "2i", 0.3526, 0.7908, 0.6683], ["H", "2i", 0.4756, 0.8478, 0.4021], ["H", "2i", 0.5455, 0.8584, 0.6349], ["O", "2i", 0.1444, 0.3362, 0.6649], ["O", "2i", 0.113, 0.3097, 0.0089], ["O", "2i", 0.4003, 0.6174, 0.8446], ["N", "2i", 0.1098, 0.0101, 0.8175], ["N", "2i", 0.2588, 0.4633, 0.9291], ["N", "2i", 0.2105, 0.8684, 0.1331], ["N", "2i", 0.399, 0.6239, 0.1524], ["N", "2i", 0.4503, 0.2143, 0.9395]], "relaxed_in": "r²SCAN+rVV10", "starting_structure": "a measured one from the Crystallography Open Database"}, "values": {"r²SCAN_gap_without_the_coupling_eV": 3.75, "r²SCAN_gap_with_the_coupling_eV": 3.75, "valence_top_at": "zone-boundary point k = (0.5, 0.5, 0.5)", "conduction_bottom_at": "zone-boundary point k = (0, 0.5, 0.5)", "valence_spin_splitting_meV": 0, "valence_spin_splitting_coefficient_α_eV_Å": 0, "conduction_spin_splitting_meV": 0, "conduction_spin_splitting_coefficient_α_eV_Å": 0}, "ground_state": {"method": "r²SCAN+rVV10", "program": "dft", "energy_above_hull_meV_per_atom": 154, "magnetic_order": "none"}, "notes_on_the_results": {"notes": ["Without the coupling, neither edge is a threefold level that lies clear of the other bands, so no split-off energy is given.", "The remaining notes are on the crystal's structure and ground state.", "The crystal's relaxation moved far from the starting structure.", "Its volume ends 9% smaller and its cell's a ends 12% shorter than in the measured structure from which it began. The calculation leaves out thermal and zero-point expansion."]}, "run_times": {"this_property": ["r²SCAN single point, 2 runs (80 atoms): 11 s (18 k-points) and 31 s (60 k-points) on 16 vCPUs (Intel Xeon).", "r²SCAN single point with band energies, 3 runs (80 atoms, 18 k-points): from 22 s (bands at 30 k-points) to 65 s (bands at 60 k-points) on 16 vCPUs (Intel Xeon), summing to 2.1 min.", "r²SCAN+SOC single point with band energies (80 atoms, 18 k-points, with a search for the band edges over many further k-points): 67 s on 16 vCPUs (Intel Xeon).", "Together these used 63 vCPU-minutes."]}}